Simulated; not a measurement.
{"formula": "Mg5Rh4Au", "space_group": "P4/mmm", "property": "surface energy and work function", "of": {"face": "(1 0 1)", "termination": "MgRh, with MgRh at 0.60 Å and MgAu at 1.22 Å beneath it as cut"}, "method": {"name": "r²SCAN on a slab", "program": "dft", "known_error": "In our r²SCAN tests, work functions were 0.2 eV too low on average and up to 0.7 (37 faces of 16 crystals), and five elements' mean surface energies within 21% of measurement; compounds' are untested."}, "notes": ["The surface stress is rough: in our test on one face of a metal, it went from 0.8 to 1.9 N/m with the mesh and the thickness.", "The cut breaks 32.4 Mg–Rh (2.64 to 2.71 Å), 10.1 Mg–Mg (3.14 Å), 8.1 Mg–Au (2.80 Å), 8.1 Rh–Rh (3.03 to 3.14 Å) and 2.0 Au–Au (3.14 Å) bonds per nm², for the two new faces together.", "The slab is bare and stoichiometric. A learned potential (PET-OMat) chose its cut and starting positions, from which r²SCAN relaxed it. A reconstruction may have been missed, and no other thickness was tried.", "The values leave out spin–orbit coupling."], "values": {"surface_energy_J_per_m2": 1.74, "work_function_eV": 3.67, "tensile_surface_stress_averaged_over_directions_N_per_m": 1.2, "outer_atoms_move_out_from_slab_middle_A": {"Mg": 0.0, "Rh": -0.32}}, "structure": {"cell": {"a": 3.143, "c": 15.406}, "sites": [["Mg", "1a", 0, 0, 0], ["Mg", "2g", 0, 0, 0.1961], ["Mg", "2g", 0, 0, 0.3891], ["Rh", "2h", 0.5, 0.5, 0.0984], ["Rh", "2h", 0.5, 0.5, 0.2963], ["Au", "1d", 0.5, 0.5, 0.5]], "relaxed_in": "r²SCAN", "starting_structure": "a calculated one from the Alexandria database", "slab": {"atoms": 40, "thickness_A": 12.3, "surface_cell": {"a": 3.14, "b": 15.72, "gamma": 90.0}}}, "ground_state": {"method": "r²SCAN", "program": "dft", "energy_above_hull_meV_per_atom": 15, "magnetic_order": "none"}, "notes_on_the_results": {"notes": ["Another cut of this face gives 1.76 J/m²."]}, "run_times": {"this_property": ["The learned potential PET-OMat, first guess at the structure, which DFT may not use (10 atoms): 7 s on 4 vCPUs (AMD EPYC).", "The learned potential PET-OMat, screening and relaxations of candidate slabs, 3 runs (at most 112 atoms): from 31 s (1 face) to 3.9 min (15 faces) on 16 vCPUs, summing to 5.8 min.", "r²SCAN relaxation in a fixed cell, 5 runs (cell with vacuum): from 9 s (10 atoms, 144 k-points, 4 steps) to 4.7 min (80 atoms, 18 k-points, 5 steps) on 16 vCPUs (Intel Xeon), summing to 9.2 min.", "r²SCAN single point (10 atoms, 324 k-points, cell with vacuum): 65 s on 4 vCPUs (Intel Xeon).", "r²SCAN single point, 9 runs: from 22 s (10 atoms, 1,620 k-points) to 3.5 min (80 atoms, 36 k-points, cell with vacuum) on 16 vCPUs, summing to 11 min.", "Together these used 6.9 vCPU-hours.", "These runs were for 5 cuts of its faces together."]}}